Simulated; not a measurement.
{"formula": "Mn3Fe", "space_group": "I4/mmm", "property": "Bader charges", "method": {"name": "r²SCAN, with Bader's analysis of the density", "program": "our DFT code", "known_error": "In our tests on over 100 crystals, our DFT code's and VASP's mean charges of an element differed by 0.01 e in the median, and by about 0.3 e at most, in perchlorates, where our DFT code's match a calculation with all the electrons."}, "notes": ["A Bader charge is not an oxidation state: in a salt it's usually smaller, and in an alloy it also counts how the atoms share the space.", "Our own script averages the atoms' charges, and gives any maximum of the density on a bond between two like atoms of a non-metal or metalloid to those atoms.", "Electrons between the atoms, as in an electride, count as an atom's unless the density has a maximum there.", "The remaining notes are on the crystal's structure and ground state.", "r²SCAN puts the magnetic metals Cr, Fe and Co too low in energy beside many of their compounds, so one that has been made can seem unstable, most of all where that element is among its competing phases.", "r²SCAN can give a metal moments that are too large, or that the real one lacks, and can choose the wrong order.", "r²SCAN's large moments on Mn made several metals' volumes over 5% too large in our tests."], "caution": "The crystal's structure or ground state is in some doubt; see the notes after the results.", "structure": {"cell": {"a": 3.84, "c": 14.484}, "sites": [["Mn", "4c", 0, 0.5, 0], ["Mn", "4d", 0, 0.5, 0.25], ["Mn", "4e", 0, 0, 0.1264], ["Fe", "4e", 0, 0, 0.378]], "relaxed_in": "r²SCAN", "starting_structure": "a calculated one from the Alexandria database"}, "values": {"mean_charges_e": {"Mn": 0.12, "Fe": -0.36}, "mean_basin_volumes_Å3": {"Mn": 13.1, "Fe": 14.1}}, "ground_state": {"method": "r²SCAN", "program": "our DFT code", "energy_above_hull_meV_per_atom": 57, "magnetic_order": "ferrimagnetic", "kind_of_order_is_decided_in_this_method": false}, "notes_on_the_results": {"notes": ["The remaining notes are on the crystal's structure and ground state.", "Another structure of this formula, one built by analogy with a form of FeNi₃, in space group P4/mmm, lies 8 meV per atom below the crystal.", "The magnetic order is undecided, since the lowest states are too close to rank with confidence."]}, "run_times": {"this_property": ["Our DFT code, r²SCAN single point with Bader charges (8 atoms, 800 k-points, spin-polarised): 69 s on 4 vCPUs (AMD EPYC)."]}}